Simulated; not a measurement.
{"formula": "Ge3Ir2S3", "space_group": "R-3", "property": "point defect", "of": {"defect": "F on S's site", "site": ["S", "18f", 0.0251, 0.1881, 0.8348]}, "method": {"name": "HSE06 supercell at one k-point, with the atoms held where r²SCAN left them after a search in PBEsol, and corrected for its size", "program": "VASP 6.6.1, with our DFT code for the band gap and the permittivities, our DFT code for the step to the valence-band top, and pydefect 0.10.1 for the correction", "known_error": "Twenty donors' levels were 0.13 eV from measured ones on average, but the eight deeper than 0.1 eV were 0.3 off and the worst 1.2. Any check of this hybrid's levels against measurement, here or in the notes, used r²SCAN's step from the supercell's highest filled level to the valence-band top. None was repeated with the hybrid's own step, which is used here. That step is calculated in our DFT code, and is taken to be the same in VASP."}, "notes": ["Only the nearest neighbours are listed, so longer bonds may be left out.", "The remaining notes are on the crystal's structure and ground state.", "The gap in r²SCAN is typically 20 to 30% too narrow, by our tests."], "caution": "Some of these results are doubtful; see the notes after them.", "values": {"host_band_gap_eV": 1.59, "stable_charges": null, "transition_levels": [{"charges": "+1/-1", "above_valence_band_eV": 0.99, "below_conduction_band_eV": 0.6}]}, "structure": {"cell": {"a": 11.768, "c": 14.482}, "sites": [["Ge", "18f", 0.0168, 0.1781, 0.3399], ["Ge", "18f", 0.0588, 0.6, 0.6027], ["Ir", "6c", 0, 0, 0.2482], ["Ir", "18f", 0.0004, 0.4987, 0.7528], ["S", "18f", 0.0251, 0.1881, 0.8348], ["S", "18f", 0.0508, 0.596, 0.0958]], "relaxed_in": "r²SCAN", "starting_structure": "a calculated one from the Open Quantum Materials Database"}, "ground_state": {"method": "r²SCAN", "program": "our DFT code", "energy_above_hull_meV_per_atom": 0, "magnetic_order": "none"}, "notes_on_the_results": {"notes": ["Charges from +1 to −3 were calculated, in a supercell of 64 atoms whose images lie 11.8 Å apart. There, at one mean-value k-point, away from Γ, VASP relaxed 22 defect structures with PBEsol, and then, with r²SCAN, the best at each charge that the defect held. A relaxation stops, often at its first step in the second functional, once it is predicted to gain under 4 meV more in the first or 8 meV in the second, and that gain is counted. One that runs out of steps may have up to 50 meV left. The size correction (after Kumagai and Oba) uses a static permittivity of 16.6 to 17.0 by axis. Of two sites it is on the one that is lowest at a charge of +1, by 0.09 eV in PBEsol. Its other charges were started only there, and on another site its levels may differ.", "VASP then ran HSE06 on four of the defect's structures and on the perfect cell, with the atoms held. Those are the states that were stable in r²SCAN or might become so, and the hybrid hasn't tested any other charge. The valence-band top is the perfect cell's highest level, moved by HSE06's own step from its k-point to the true top, and the gap of 1.6 eV is HSE06's by our DFT code. These values leave out spin–orbit coupling, which hardly changes the ground state's gap. The step from the perfect cell's highest filled level to the valence-band top is 0.73 eV, by two HSE06 runs in our DFT code on r²SCAN's structures: the perfect supercell at its one k-point, and the crystal's own cell on a k-mesh. Having only one k-point shifts that level, usually downwards through the exact exchange, and counting the step from it cancels that error.", "A carrier is widely spread in the hybrid. In so small a cell its exchange with itself and the size correction then make its level too deep, so that isn't settled.", "A charge of −3 isn't counted, since its last carriers are probably the band's own, which only so small a cell holds near the defect.", "As the Fermi level rises through the gap, the defect's charge seems to go from +1 to −1, then −3. (+1/−1) lies 0.99 eV above the valence-band top and 0.60 eV below the conduction-band bottom. It takes more than one electron at once, but there the charge 0 lies 0.08 eV higher, so near that a negative U isn't shown. (−1/−3) isn't settled, and came out 1.53 eV above the valence-band top and 0.06 eV below the conduction-band bottom. It takes more than one electron at once, and there the charge −2 lies at most 0.06 eV higher (which is what a free electron adds to the charge of −1), so the size of any negative U isn't known.", "Counting from the valence-band top, the study from r²SCAN's energies, in the same gap, has (+1/−1) at 0.92 eV.", "At a charge of +1, it has 1 Ge at 1.97 Å and 1 Ir at 2.46 Å, where S had 2 Ge at 2.37 to 2.57 Å and 2 Ir at 2.40 to 2.43 Å (of which 1 Ge is now 3.17 Å away and 1 Ir is now 2.68 Å away), and lies 0.5 Å off the site. At a charge of −1, it has 1 Ge at 1.90 Å, where S had 2 Ge at 2.37 to 2.57 Å and 2 Ir at 2.40 to 2.43 Å (of which 1 Ge is now 2.71 Å away and 2 Ir are now 2.75 to 2.79 Å away), and lies 0.9 Å off the site. At a charge of −3, it has 1 Ge at 1.87 Å, where S had 2 Ge at 2.37 to 2.57 Å and 2 Ir at 2.40 to 2.43 Å (of which 1 Ge is now 2.76 Å away and 2 Ir are now 2.78 to 2.92 Å away), and lies 1.0 Å off the site.", "At a charge of −3 a carrier has a wide orbital, which in so small a cell gains up to 0.11 eV too much by exchange with itself, so it may be bound that much less.", "That near the conduction-band bottom, and at so high a charge, (−1/−3) may not lie in the gap at all, given the error of the correction for the cell's size."]}, "run_times": {"this_property": ["Our DFT code, HSE06 single point with band energies (32 atoms, 32 k-points, bands at 1 k-point): 3.4 min on 32 vCPUs (AMD EPYC).", "Our DFT code, r²SCAN single point with band energies (32 atoms, 32 k-points, bands at 4 k-points): 11 s on 16 vCPUs (AMD EPYC).", "Our DFT code, r²SCAN DFPT Γ-point phonons, permittivity and Born charges with their ground state (32 atoms, 54 k-points, further k-points of its own for the field's response): 12 s on one H100 GPU.", "pydefect, finite-size charge corrections, 27 runs: 1 to 3 s each on 4 vCPUs (AMD EPYC), summing to 60 s.", "Our DFT code, HSE06 single point of the perfect supercell for the step to the valence-band top (64 atoms, 1 k-point): 44 s on 16 vCPUs (Intel Xeon).", "Our DFT code, HSE06 single point with band edges for the step to the valence-band top (32 atoms, 27 k-points): 57 s on 16 vCPUs (Intel Xeon).", "Its runs, timed or not, include those on the perfect crystal, and the semilocal search for the defect's structures."]}}